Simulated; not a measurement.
{"formula": "Mn2VBr6", "space_group": "C2/m", "property": "magnetic ground state among collinear orders", "method": {"name": "r²SCAN+U+rVV10 (U = 1.7 eV on Mn and 1 eV on V)", "program": "dft", "known_error": "On oxides and halides with a U in our tests, it told rightly whether a magnet has a net moment or is an antiferromagnet in 158 of 184, missed measured ordered moments by 0.3 μB on average, and gave an order to 10 of 11 that really have none. Its competing phases and elements may have used any of our builds. Put on one zero, their energies agreed within 0.13 meV per atom in nine of ten, but about one magnetic run in fifty ended in another state."}, "notes": ["The moments are spins alone, and a site's is that within a sphere whose radius is about 0.4 of its atom's shortest bond.", "A label such as Br1 counts that element's sites, in the structure's order.", "In our tests on five chlorides and bromides, the gap in r²SCAN with a U was up to 1.5 eV too narrow."], "caution": "Some of these results are doubtful; see the notes after them.", "values": {"magnetic_order": "antiferromagnetic", "kind_of_order_is_decided_in_this_method": true, "net_moment_μB_per_formula_unit": 0.0, "site_moments_μB": {"Mn": [4.55, -4.55], "V": [2.59, -2.59], "Br1": [0.05, -0.05], "Br2": [0.06, -0.06], "Br3": [0.03, -0.03]}, "list_of_orders": [{"order": "the ground state's order (spins opposed in all of the Mn–V pairs at 3.84 Å, none of the Mn–Mn pairs at 3.85 Å, all at 6.62 Å, none of the Mn–V pairs at 6.62 Å, none of the Mn–Mn pairs at 6.65 Å, all of the Mn–V pairs at 6.66 Å and none of the Mn–Mn pairs at 6.67 Å)", "energy_meV_per_magnetic_atom": -3.8}, {"order": "Mn opposed to V (spins opposed in all of the Mn–V pairs at 3.84 Å, none of the Mn–Mn pairs at 3.85 Å, none at 6.62 Å, all of the Mn–V pairs at 6.62 Å, none of the Mn–Mn pairs at 6.65 Å, all of the Mn–V pairs at 6.66 Å and none of the Mn–Mn pairs at 6.67 Å)", "energy_meV_per_magnetic_atom": -3.3}, {"order": "spins opposed in all of the Mn–V pairs at 3.84 Å, half of the Mn–Mn pairs at 3.85 Å, 1/3 at 6.62 Å, 1/3 of the Mn–V pairs at 6.62 Å, none of the Mn–Mn pairs at 6.65 Å, 2/3 of the Mn–V pairs at 6.66 Å and all of the Mn–Mn pairs at 6.67 Å", "energy_meV_per_magnetic_atom": -2.8}, {"order": "parallel spins", "energy_meV_per_magnetic_atom": 0}]}, "structure": {"cell": {"a": 16.67, "b": 3.842, "c": 7.657, "beta": 103.36}, "sites": [["Mn", "4i", 0.3343, 0, 0.6692], ["V", "2a", 0, 0, 0], ["Br", "4i", 0.1635, 0, 0.0841], ["Br", "4i", 0.1677, 0, 0.5782], ["Br", "4i", 0.4998, 0, 0.7603]], "relaxed_in": "r²SCAN+U+rVV10 (U = 1.7 eV on Mn and 1 eV on V)", "starting_structure": "a calculated one from the Alexandria database"}, "ground_state": {"method": "r²SCAN+U+rVV10", "program": "dft", "energy_above_hull_meV_per_atom": 0}, "notes_on_the_results": {"notes": ["By their coarse meshes of k-points, the list's energies can be several meV off.", "Spins are opposed in all of the Mn–V pairs at 3.81 Å and in none of the Mn–Mn pairs at 3.84 Å.", "This is the lowest state found from 18 collinear starts. The list's distances and energies, per Mn or V atom, are from rougher runs with fewer k-points, on the structure relaxed from parallel spins. With the two compared states relaxed and with the full k-points, this state lies 4.9 meV per Mn or V atom below parallel spins. In rougher runs, whose k-points may differ, another magnetic order lies only 1.9 meV per Mn or V atom above the one that is given, and has a gap in r²SCAN+U+rVV10 that is about 0.4 eV wider. The list leaves out further states, from −2.6 up."]}}